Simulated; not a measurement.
{"material": "amorphous SiO₂/largely crystalline HfO₂ with an oxide layer of Hg", "family": "dipole layers between amorphous silica and largely crystalline hafnia", "design": {"dopant": "Hg", "codopant": null, "share": 50}, "added_cations_1e14_per_cm2": {"Hg": 7.26}, "method": "Learned potentials made this structure. NEP89 quenched the two films, and PET-MAD relaxed them, and then, with every mass set to 25 u, melted the middle of the stack at 5000 K, held it at 3200 K for 4.5 ps, cooled it to 1400 K in 9 ps and then to 100 K, and relaxed it. r²SCAN at 500 eV (PAW, Γ point, dipole correction) then relaxed it for up to 12 steps, towards 0.12 eV/Å. Atoms tagged 0 stayed where the potentials put them, and those tagged 2 moved as one body. The undoped stacks' and crystalline oxides' values were calculated beforehand in the DFT code, with the same PAW files. A threshold shift is the vacuum step of a blank, which is the same stack with a layer of HfO₂, less this stack's.", "check_against_measurements": "This method missed its check: for six elements, differences between mean shifts were 0.32 V off, where 0.25 was allowed and predicting no change gives 0.44. That supports a large change's direction, and not its size. The other quantities are unchecked. No measured shift was compared for Hg.", "limits": "There is no silicon channel, gate metal or fixed charge, and the layer was put at the interface by hand. The potentials have no explicit long-range electrostatics. PET-MAD's energies favour large dipoles more than r²SCAN's do, so it probably exaggerates differences between layers. The slab's free faces can set its gap. The melt's height is fixed by an assumed volume for each oxide, which the added thickness mostly repeats.", "note": "This is one small glass. Its step scatters from glass to glass by 0.6 to 1.2 V, depending on the layer, so only the mean of many is a prediction. A state's shares are as the DFT code divides it among the atoms, and another division would give other shares.", "zero_of_the_shifts": "The blank only adds HfO₂ to HfO₂, which should shift nothing, yet its vacuum step lies 0.26 ± 0.05 V from that of the stack with no layer, for an unknown cause. So the zero of these shifts is unsure by about that much, and those from the blank were mostly more negative than the measured ones.", "r2SCAN": {"vacuum_step_hafnia_less_silica_eV": -0.7, "slab_gap_eV": 0.65, "highest_filled_state_shares": {"O": 0.95, "Si": 0.0, "Hf": 0.05, "Hg": 0.0}, "lowest_empty_state_shares": {"O": 0.49, "Si": 0.02, "Hf": 0.01, "Hg": 0.48}, "threshold_shift_V": -1.206, "largest_force_left_eV_per_angstrom": 1.16, "dopants": {"Hg": {"effective_coordination_number": 2.34, "oxygen_bond_angstrom": 2.081, "share_of_its_oxygens_on_Si": 0.53, "share_of_its_oxygens_on_Hf": 0.53}}, "Si_O_Si_bridges": 42, "oxygens_on_one_Si": 12, "O_O_bonds": 0}, "structure_from_the_learned_potentials": {"cell_angstrom": [10.5, 10.5, 29.0], "elements": "O O O O O Si O Si O O O O Si O Si O Si O Si O O O O Si O Si Si Si O Si O O O Si O Si Si O Si Si O O Si O O Si O Si O O O O O O O Si Si O O O O Si O O O O O O Si O O Si O Hf O O O O Hf Hf O O Hf O O Hf O O Hf O Hf O O O O O Hf O Hf O O O O O O O Hf O O O Hf Hf Hf O O Hf O Hf Hf O O O Hf Hf Hf O O O O O O Hf Hf Hf O O Hf O O O O O O Hf Hg O O O Hg O Hg Hg O Hg O O O Hg Hg Hg", "tags": "0001011101010110011000000001011011100000001011011100110001011111101111011222212112112211212122221211222212212112211212122211112221121112111112121111111111111111", "positions_angstrom": [[1.98, 3.914, 7.84], [7.871, 2.614, 7.958], [5.545, 5.747, 6.462], [4.992, 7.915, 10.19], [4.013, 0.08, 5.882], [1.542, 1.506, 11.963], [8.844, 7.013, 16.507], [1.429, 6.072, 11.042], [9.98, 6.447, 5.08], [0.117, 2.226, 12.223], [4.756, 4.007, 8.229], [5.904, 2.83, 10.347], [0.583, 4.335, 8.569], [6.985, 9.597, 9.825], [3.56, 8.162, 10.894], [0.914, 9.46, 8.819], [7.845, 2.907, 6.343], [1.694, 0.186, 12.885], [2.077, 10.462, 9.414], [8.814, 4.104, 5.822], [8.344, 1.584, 5.507], [6.611, 7.559, 8.139], [1.002, 4.284, 5.426], [5.262, 9.753, 6.498], [1.362, 9.98, 6.306], [8.335, 0.04, 6.03], [10.143, 5.045, 5.92], [9.075, 1.702, 12.107], [5.351, 8.254, 5.874], [7.424, 5.387, 10.729], [8.758, 0.22, 12.521], [2.798, 0.661, 8.133], [1.946, 5.132, 12.25], [8.049, 4.309, 13.262], [4.17, 4.516, 13.444], [9.176, 7.733, 5.718], [5.084, 4.227, 6.66], [10.095, 8.07, 7.015], [2.203, 3.553, 6.252], [0.196, 9.522, 7.371], [6.27, 3.27, 6.092], [4.989, 9.603, 8.085], [3.223, 4.104, 12.197], [9.394, 0.018, 7.285], [8.63, 1.921, 10.51], [5.124, 4.104, 9.79], [2.123, 1.965, 5.947], [4.248, 1.892, 16.465], [8.283, 2.738, 13.084], [6.07, 5.437, 9.874], [6.756, 10.362, 6.369], [8.835, 9.25, 5.101], [3.612, 8.156, 12.49], [7.373, 10.486, 18.772], [10.26, 2.956, 8.742], [2.582, 0.539, 6.534], [6.294, 7.138, 6.592], [2.542, 7.013, 10.367], [7.734, 7.048, 5.911], [5.038, 0.516, 16.793], [8.454, 4.455, 9.877], [9.343, 6.743, 12.338], [8.2, 6.757, 11.141], [3.828, 4.35, 10.716], [1.531, 1.124, 10.374], [10.331, 5.324, 7.523], [2.724, 2.561, 12.296], [0.818, 5.092, 9.934], [8.744, 2.972, 9.299], [6.962, 4.761, 12.157], [3.7, 4.014, 5.844], [5.909, 8.664, 9.1], [3.457, 5.012, 18.23], [1.823, 7.304, 22.392], [5.32, 0.621, 23.92], [0.072, 0.935, 22.094], [5.319, 3.428, 23.858], [5.54, 5.546, 16.473], [8.823, 2.054, 22.387], [5.388, 0.871, 18.763], [0.111, 2.265, 18.241], [1.82, 0.622, 23.915], [3.547, 3.628, 19.726], [1.143, 8.704, 15.244], [5.324, 8.682, 23.866], [5.323, 7.305, 22.397], [3.258, 10.356, 18.838], [9.161, 7.834, 13.504], [3.573, 9.97, 23.492], [9.549, 10.326, 17.062], [0.074, 9.972, 23.49], [3.632, 7.499, 18.128], [3.572, 0.936, 22.1], [8.823, 5.869, 23.917], [5.318, 5.868, 23.92], [7.076, 8.713, 21.915], [3.615, 8.649, 19.798], [0.072, 6.188, 22.098], [10.146, 8.53, 16.507], [5.303, 7.434, 20.249], [1.821, 5.868, 23.913], [3.572, 6.188, 22.097], [1.819, 3.429, 23.853], [7.072, 6.189, 22.105], [1.869, 2.367, 20.281], [3.566, 3.458, 21.903], [0.07, 4.718, 23.482], [5.304, 9.892, 20.086], [0.072, 8.709, 21.912], [7.389, 4.959, 18.124], [8.84, 6.382, 18.61], [3.568, 4.718, 23.484], [5.321, 2.054, 22.391], [8.669, 7.604, 20.2], [3.944, 2.393, 18.052], [7.074, 9.971, 23.496], [5.305, 2.264, 20.288], [1.821, 2.053, 22.384], [7.126, 3.702, 19.803], [1.825, 8.68, 23.861], [8.821, 3.43, 23.856], [0.067, 3.459, 21.899], [1.829, 6.228, 18.54], [5.232, 6.183, 18.312], [0.083, 3.676, 19.825], [5.367, 4.756, 19.814], [7.07, 3.462, 21.905], [7.072, 0.939, 22.106], [8.824, 8.681, 23.869], [7.59, 4.68, 14.744], [3.079, 9.593, 10.304], [7.07, 4.719, 23.489], [6.774, 3.94, 16.382], [6.994, 8.754, 19.795], [8.694, 2.859, 16.473], [8.827, 0.622, 23.917], [8.721, 1.416, 17.997], [8.81, 4.84, 20.151], [6.826, 2.436, 18.119], [6.908, 7.517, 18.249], [10.486, 5.156, 18.375], [3.581, 8.712, 21.91], [1.5, 5.341, 16.313], [8.823, 7.308, 22.397], [2.985, 4.91, 15.027], [1.804, 4.815, 20.037], [8.77, 2.248, 20.04], [0.292, 7.672, 18.106], [6.298, 0.923, 10.103], [5.238, 2.908, 15.73], [5.246, 7.78, 13.656], [10.493, 9.437, 12.996], [2.846, 1.777, 15.669], [1.615, 0.894, 18.418], [2.02, 7.466, 20.214], [9.378, 5.221, 12.947], [0.272, 7.045, 11.622], [7.16, 7.314, 15.239], [10.367, 4.062, 16.144], [2.125, 10.44, 15.343]]}, "structure_after_r2SCAN": {"cell_angstrom": [10.5, 10.5, 29.0], "elements": "O O O O O Si O Si O O O O Si O Si O Si O Si O O O O Si O Si Si Si O Si O O O Si O Si Si O Si Si O O Si O O Si O Si O O O O O O O Si Si O O O O Si O O O O O O Si O O Si O Hf O O O O Hf Hf O O Hf O O Hf O O Hf O Hf O O O O O Hf O Hf O O O O O O O Hf O O O Hf Hf Hf O O Hf O Hf Hf O O O Hf Hf Hf O O O O O O Hf Hf Hf O O Hf O O O O O O Hf Hg O O O Hg O Hg Hg O Hg O O O Hg Hg Hg", "tags": "0001011101010110011000000001011011100000001011011100110001011111101111011222212112112211212122221211222212212112211212122211112221121112111112121111111111111111", "positions_angstrom": [[1.98, 3.914, 7.84], [7.871, 2.614, 7.958], [5.545, 5.747, 6.462], [4.652, 7.596, 9.866], [4.013, 0.08, 5.882], [1.574, 1.292, 12.022], [8.91, 6.291, 16.703], [1.186, 5.989, 11.219], [9.98, 6.447, 5.08], [0.065, 1.906, 12.202], [4.756, 4.007, 8.229], [5.782, 2.676, 10.332], [0.583, 4.335, 8.569], [6.613, 9.361, 10.127], [3.471, 8.017, 10.862], [0.914, 9.46, 8.819], [7.845, 2.907, 6.343], [1.773, -0.035, 12.859], [2.116, 10.415, 9.418], [8.814, 4.104, 5.822], [8.344, 1.584, 5.507], [6.611, 7.559, 8.139], [1.002, 4.284, 5.426], [5.262, 9.753, 6.498], [1.362, 9.98, 6.306], [8.335, 0.04, 6.03], [10.143, 5.045, 5.92], [9.124, 1.261, 11.859], [5.351, 8.254, 5.874], [7.294, 5.022, 10.931], [8.954, -0.307, 12.043], [2.798, 0.661, 8.133], [1.868, 4.998, 12.304], [7.981, 3.624, 13.271], [4.156, 4.414, 13.363], [9.176, 7.733, 5.718], [5.084, 4.227, 6.66], [10.095, 8.07, 7.015], [2.203, 3.553, 6.252], [0.196, 9.522, 7.371], [6.27, 3.27, 6.092], [4.989, 9.603, 8.085], [3.115, 3.968, 12.167], [9.394, 0.018, 7.285], [8.652, 1.572, 10.315], [5.011, 3.961, 9.8], [2.123, 1.965, 5.947], [4.138, 1.313, 16.535], [8.139, 2.084, 12.864], [5.954, 5.265, 10.109], [6.756, 10.362, 6.369], [8.835, 9.25, 5.101], [3.881, 7.924, 12.42], [7.3, 9.733, 18.775], [10.26, 2.956, 8.742], [2.582, 0.539, 6.534], [6.294, 7.138, 6.592], [2.177, 7.081, 10.615], [7.734, 7.048, 5.911], [4.944, -0.07, 16.734], [8.365, 4.182, 10.069], [9.099, 6.224, 12.692], [7.999, 6.374, 11.48], [3.658, 4.179, 10.662], [1.653, 1.097, 10.395], [10.331, 5.324, 7.523], [2.638, 2.459, 12.445], [0.68, 5.098, 9.978], [8.756, 2.814, 9.29], [6.833, 4.29, 12.321], [3.7, 4.014, 5.844], [5.727, 8.52, 9.1], [3.555, 4.32, 18.212], [1.796, 6.514, 22.425], [5.293, -0.169, 23.952], [0.045, 0.144, 22.126], [5.292, 2.638, 23.89], [5.723, 5.168, 16.29], [8.796, 1.264, 22.42], [5.296, 0.104, 18.762], [0.065, 1.579, 18.284], [1.793, -0.169, 23.948], [3.501, 2.912, 19.795], [0.802, 8.343, 14.754], [5.297, 7.891, 23.898], [5.296, 6.515, 22.429], [3.224, 9.636, 18.853], [8.62, 7.106, 14.006], [3.546, 9.179, 23.524], [9.531, 9.568, 17.123], [0.047, 9.181, 23.522], [3.714, 6.812, 18.154], [3.545, 0.145, 22.132], [8.796, 5.078, 23.95], [5.291, 5.077, 23.952], [7.049, 7.923, 21.947], [3.562, 7.931, 19.836], [0.045, 5.397, 22.13], [10.157, 7.845, 16.408], [5.279, 6.667, 20.254], [1.794, 5.077, 23.946], [3.545, 5.398, 22.13], [1.792, 2.638, 23.885], [7.045, 5.399, 22.137], [1.825, 1.63, 20.311], [3.539, 2.667, 21.935], [0.043, 3.927, 23.514], [5.264, 9.131, 20.103], [0.045, 7.918, 21.944], [7.123, 4.229, 18.175], [8.664, 5.555, 18.688], [3.541, 3.928, 23.516], [5.294, 1.263, 22.423], [8.676, 6.866, 20.195], [3.875, 1.692, 18.136], [7.046, 9.181, 23.528], [5.302, 1.474, 20.296], [1.794, 1.263, 22.416], [7.014, 2.864, 19.88], [1.798, 7.889, 23.894], [8.794, 2.639, 23.889], [0.04, 2.669, 21.932], [1.889, 5.554, 18.482], [5.252, 5.492, 18.461], [0.101, 2.981, 19.876], [5.322, 4.016, 19.95], [7.043, 2.672, 21.937], [7.045, 0.148, 22.138], [8.797, 7.89, 23.902], [7.58, 3.793, 14.791], [3.103, 9.509, 10.321], [7.043, 3.928, 23.521], [6.793, 3.138, 16.48], [6.976, 8.038, 19.849], [8.655, 2.118, 16.551], [8.8, -0.168, 23.949], [8.681, 0.649, 18.104], [8.713, 4.006, 20.11], [6.774, 1.67, 18.111], [6.886, 6.814, 18.29], [10.467, 4.63, 18.467], [3.554, 7.921, 21.942], [1.514, 4.496, 16.396], [8.796, 6.517, 22.43], [2.991, 4.302, 15.081], [1.819, 4.076, 19.984], [8.706, 1.429, 20.072], [0.921, 7.214, 17.649], [6.046, 0.742, 10.211], [5.072, 2.445, 15.86], [5.193, 6.498, 13.287], [10.164, 9.232, 13.269], [2.724, 1.277, 15.753], [1.583, 0.191, 18.42], [1.993, 6.708, 20.203], [9.262, 4.625, 13.034], [0.004, 6.752, 12.073], [7.173, 6.236, 15.207], [10.364, 3.275, 16.276], [2.038, 9.978, 15.156]]}, "run_times": ["melt and quench of 2 cells with the learned potential PET-MAD, 64 runs (160 atoms): 2,447 to 7,797 s each on 4 vCPUs (AMD EPYC, Intel Xeon).", "r²SCAN relaxation, 121 runs (160 atoms): 114 to 1,939 s each on 16 vCPUs (AMD EPYC, Intel Xeon).", "HSE06 single point, 3 runs (160 atoms): 553 to 1,151 s each on 16 vCPUs (AMD EPYC, Intel Xeon)."]}